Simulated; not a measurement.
{"formula": "In2WO6", "space_group": "Pnnm", "property": "band gap under pressure", "method": {"name": "r²SCAN, from cells of slightly less and more volume with the shape and atoms relaxed, at 0 K", "program": "dft", "known_error": "In our tests of r²SCAN on nine mostly stiff crystals without moments, the gap's dE/d ln V was on average 1.0 eV from the measured one and its dE/dP 7 meV per GPa, though a soft crystal's error per GPa can be many times that."}, "notes": ["The slopes leave out spin–orbit coupling, which can change them.", "The remaining notes are on the crystal's structure and ground state.", "The gap in r²SCAN is typically 20 to 30% too narrow, by our tests."], "values": {"gap_slope_with_pressure_meV_per_GPa": 12.9, "gap_slope_with_log_volume_eV": -1.38, "least_direct_gap_slope_with_log_volume_eV": -1.38, "hydrostatic_bulk_modulus_GPa": 107}, "structure": {"cell": {"a": 5.083, "b": 5.355, "c": 8.822}, "sites": [["In", "4e", 0, 0, 0.1982], ["W", "2c", 0, 0.5, 0], ["O", "4g", 0.1872, 0.1961, 0], ["O", "8h", 0.2159, 0.6497, 0.1573]], "relaxed_in": "r²SCAN", "starting_structure": "a calculated one from the Alexandria database"}, "ground_state": {"method": "r²SCAN", "program": "dft", "energy_above_hull_meV_per_atom": 84, "band_gap_eV": 2.89, "band_gap_with_spin_orbit_eV": 2.84, "magnetic_order": "none"}, "notes_on_the_results": {"notes": ["With 2% less and more volume (steps of 0.02 in ln V), and the shape and atoms relaxed, the pressure changes by +2.17 and −2.11 GPa, which is a bulk modulus of 107 GPa. Each 1% of volume changes a by 0.85%, b by 0.16% and c by −0.01%.", "The r²SCAN gap changes by +27 meV when squeezed and by −28 meV when stretched, so dE/d ln V is −1.38 eV and dE/dP is 12.9 meV per GPa.", "The gap stays direct, so the least direct gap has nearly the same slope.", "The remaining notes are on the crystal's structure and ground state.", "The crystal lies 84 meV per atom above another structure of this formula, one built by analogy with a form of Fe₂WO₆, in space group Pbcn."]}, "run_times": {"this_property": ["r²SCAN relaxation in a fixed cell, 6 runs (18 atoms, 150 k-points): from 12 s (3 steps) to 24 s (4 steps) on 16 vCPUs (Intel Xeon), summing to 1.7 min.", "r²SCAN single point with band energies, 3 runs (18 atoms, bands at 36 k-points): from 15 s (36 k-points) to 17 s (48 k-points) on 4 vCPUs (Intel Xeon), summing to 48 s.", "Together these used 30 vCPU-minutes."]}}